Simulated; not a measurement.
{"formula": "TmPO4", "space_group": "I4_1/amd", "property": "the optical frequencies, with the atoms that move in each", "method": {"name": "lattice dynamics at Γ, starting from the crystal as relaxed in PBE+D3", "program": "our DFT code", "run_in": "PBE+D3", "as_run": ["Our DFT code calculated the vibrations at Γ by perturbation theory in PBE+D3, for the relaxed crystal."], "in_general": "The harmonic frequencies at the zone centre of the primitive cell are calculated in the ground state's own method and magnetic order, for a metal or an insulator. They leave out the longitudinal shift, anharmonicity and the rest of the zone, so they can't show that a crystal is stable. Against 15 or more crystals' measurements, r²SCAN's and HSE06's highest frequency was typically 2 or 3% off, more if soft. Our DFT code gives the force constants, or VASP the forces on displaced atoms, from which our own scripts take them. The scripts impose the crystal's symmetry and the acoustic sum rule, and find the modes.", "caveats": ["Our PAW files hold the 4f electrons of Tm in the core, as those of a trivalent ion, so its 4f moments and levels are left out unless a method treats that shell by name."]}, "notes": ["Our DFT code calculated the vibrations at Γ by perturbation theory in PBE+D3, for the relaxed crystal."], "values": {"lowest_optical_vibration_at_Γ_in_cm⁻¹": 112, "highest_vibration_at_Γ_without_the_longitudinal_shift_in_cm⁻¹": 1037}, "structure": {"origin_choice": 2, "cell": {"a": 6.827, "c": 5.974}, "sites": [["Tm", "4a", 0, 0.75, 0.125], ["P", "4b", 0, 0.25, 0.375], ["O", "16h", 0, 0.073, 0.2121]], "relaxed_in": "PBE+D3", "starting_structure": "a measured one from the Crystallography Open Database"}, "notes_on_the_results": {"notes": ["Optical vibrations at Γ in cm⁻¹, each with the element that has the largest share of its kinetic energy: 112 (100% O), 130 (×2, 80% Tm), 137 (95% Tm), 181 (×2, 79% O), 197 (×2, 49% O), 230 (100% O), 256 (55% O), 295 (×2, 71% O), 308 (67% O), 309 (100% O), 333 (×2, 96% O), 402 (100% O), 467 (100% O), 491 (×2, 71% O), 542 (100% O), 553 (×2, 79% O), 611 (65% O), 634 (70% O), 959 (100% O), 963 (×2, 59% O), 974 (100% O), 995 (×2, 60% O), 1034 (55% O), 1037 (61% O). In a polar crystal these are the transverse frequencies.", "Each element's frequency in cm⁻¹, if one of its atoms moved in every primitive cell, all in step, with the other atoms held, as a root mean square over sites and directions: Tm 149, P 715 and O 581. The root mean square of all the frequencies at Γ, with the three acoustic ones as zero, is 560 cm⁻¹."]}, "run_times": {"this_calculation": ["Our DFT code, PBE+D3 DFPT Γ-point phonons with their ground state (12 atoms, 4×4×4 k-mesh): 37 s on 4 vCPUs (AMD EPYC)."]}}